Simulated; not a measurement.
{"formula": "Sc2RuC2", "space_group": "P4/mbm", "property": "band gap", "method": {"name": "HSE06, without phonons or spin–orbit coupling", "program": "dft", "known_error": "In our tests HSE06 closed several narrow gaps, of up to 0.3 eV, and an optical one of 0.75 eV. A zero can also be false where the real crystal has a lower symmetry."}, "values": {"band_gap_eV": 0.0}, "structure": {"cell": {"a": 5.779, "c": 3.415}, "sites": [["Sc", "4g", 0.1814, 0.6814, 0], ["Ru", "2b", 0, 0, 0.5], ["C", "4h", 0.4015, 0.9015, 0.5]], "relaxed_in": "r²SCAN", "starting_structure": "a calculated one from the Alexandria database"}, "ground_state": {"method": "r²SCAN", "program": "dft", "energy_above_hull_meV_per_atom": 72, "band_gap_eV": 0.0, "magnetic_order": "none"}, "run_times": {"this_property": ["HSE06 single point with band energies (10 atoms, 128 k-points, bands at 7 k-points): 19 s on 16 vCPUs (AMD EPYC)."]}}